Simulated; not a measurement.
{"material": "amorphous SiO₂/largely crystalline HfO₂ with an oxide layer of 50% Ca and 50% Pb", "family": "dipole layers between amorphous silica and largely crystalline hafnia", "design": {"dopant": "Ca", "codopant": "Pb", "share": 50}, "added_cations_1e14_per_cm2": {"Ca": 3.63, "Pb": 3.63}, "method": "Learned potentials made this structure. NEP89 quenched the two films, and PET-MAD relaxed them, and then, with every mass set to 25 u, melted the middle of the stack at 5000 K, held it at 3200 K for 4.5 ps, cooled it to 1400 K in 9 ps and then to 100 K, and relaxed it. r²SCAN at 500 eV (PAW, Γ point, dipole correction) then relaxed it for up to 12 steps, towards 0.12 eV/Å. Atoms tagged 0 stayed where the potentials put them, and those tagged 2 moved as one body. The undoped stacks' and crystalline oxides' values were calculated beforehand in the DFT code, with the same PAW files. A threshold shift is the vacuum step of a blank, which is the same stack with a layer of HfO₂, less this stack's.", "check_against_measurements": "This method missed its check: for six elements, differences between mean shifts were 0.32 V off, where 0.25 was allowed and predicting no change gives 0.44. That supports a large change's direction, and not its size. The other quantities are unchecked. No measured shift was compared for Ca. No measured shift was compared for Pb.", "limits": "There is no silicon channel, gate metal or fixed charge, and the layer was put at the interface by hand. The potentials have no explicit long-range electrostatics. PET-MAD's energies favour large dipoles more than r²SCAN's do, so it probably exaggerates differences between layers. The slab's free faces can set its gap. The melt's height is fixed by an assumed volume for each oxide, which the added thickness mostly repeats.", "note": "This is one small glass. Its step scatters from glass to glass by 0.6 to 1.2 V, depending on the layer, so only the mean of many is a prediction. A state's shares are as the DFT code divides it among the atoms, and another division would give other shares.", "zero_of_the_shifts": "The blank only adds HfO₂ to HfO₂, which should shift nothing, yet its vacuum step lies 0.26 ± 0.05 V from that of the stack with no layer, for an unknown cause. So the zero of these shifts is unsure by about that much, and those from the blank were mostly more negative than the measured ones.", "threshold_shift_of_all_cells_V": {"mean": -0.841, "standard_error": 0.073, "cells": 128, "mean_from_the_stack_with_no_layer": -0.576}, "r2SCAN": {"vacuum_step_hafnia_less_silica_eV": -0.774, "slab_gap_eV": 4.114, "highest_filled_state_shares": {"O": 0.77, "Si": 0.01, "Hf": 0.02, "Pb": 0.19, "Ca": 0.0}, "lowest_empty_state_shares": {"O": 0.44, "Si": 0.02, "Hf": 0.07, "Pb": 0.44, "Ca": 0.04}, "threshold_shift_V": -0.521, "largest_force_left_eV_per_angstrom": 0.108, "dopants": {"Ca": {"effective_coordination_number": 4.74, "oxygen_bond_angstrom": 2.344, "share_of_its_oxygens_on_Si": 0.56, "share_of_its_oxygens_on_Hf": 0.44}, "Pb": {"effective_coordination_number": 3.12, "oxygen_bond_angstrom": 2.285, "share_of_its_oxygens_on_Si": 0.46, "share_of_its_oxygens_on_Hf": 0.62}}, "Si_O_Si_bridges": 43, "oxygens_on_one_Si": 10, "O_O_bonds": 0}, "structure_from_the_learned_potentials": {"cell_angstrom": [10.5, 10.5, 29.0], "elements": "O O Si O O O O Si O O O Si O O O Si O Si Si O O O O O O O Si O Si Si O O O Si O O Si O Si O Si O O O O Si O O Si O Si O O O O Si O O Si O O Si Si O O Si Si O Si Si O O O O Hf O O O O O O O O O Hf Hf O Hf Hf O O Hf O Hf O O O Hf O Hf Hf O O O O O O Hf Hf O O O Hf Hf O O Hf O Hf O O Hf O O O Hf O O O O Hf Hf O Hf O O O Hf O O O O Hf Hf Pb Ca Ca Pb Ca O O O Pb O O O Ca Pb O O", "tags": "1000100110000110010010110010011010101111100110011111001110000100111100112212111222122212111221121121212122212211121212112222122111122211211121211111111111111111", "positions_angstrom": [[3.276, 3.33, 16.032], [10.329, 9.98, 5.419], [3.38, 1.358, 6.122], [6.757, 5.049, 8.316], [0.828, 9.487, 9.865], [6.169, 8.656, 5.618], [4.841, 9.188, 7.801], [2.919, 8.639, 13.407], [2.305, 1.462, 14.382], [3.032, 5.545, 5.193], [8.821, 7.913, 5.494], [7.364, 7.682, 6.162], [7.902, 3.769, 6.347], [8.798, 9.724, 9.072], [4.474, 0.758, 9.935], [0.332, 0.782, 6.237], [10.494, 8.426, 7.527], [4.727, 1.987, 8.749], [10.331, 9.633, 8.616], [9.469, 2.91, 8.343], [9.085, 4.25, 10.577], [4.723, 3.605, 8.943], [3.585, 3.43, 13.268], [6.039, 1.116, 8.213], [10.488, 4.592, 6.638], [1.016, 7.548, 5.228], [10.214, 3.549, 9.652], [3.54, 8.05, 5.856], [9.413, 3.357, 6.782], [2.636, 3.043, 14.55], [8.506, 1.849, 11.466], [0.295, 0.471, 7.84], [0.422, 2.482, 10.696], [10.304, 8.426, 5.897], [3.654, 7.201, 13.194], [1.853, 0.997, 5.801], [0.747, 9.417, 11.473], [10.288, 8.225, 11.896], [10.265, 3.468, 14.665], [6.996, 6.115, 14.353], [10.066, 1.772, 11.924], [9.912, 2.078, 5.915], [6.963, 6.157, 5.858], [5.235, 5.624, 10.596], [0.847, 4.604, 9.131], [3.625, 4.202, 5.96], [1.872, 6.428, 7.359], [2.297, 9.282, 11.964], [7.722, 8.509, 9.216], [4.156, 9.697, 13.662], [5.874, 4.562, 9.606], [0.22, 0.322, 12.108], [3.558, 1.579, 7.729], [3.666, 2.724, 5.27], [6.642, 3.355, 10.401], [5.438, 10.233, 8.923], [7.556, 3.996, 12.765], [4.324, 0.111, 5.655], [2.386, 6.914, 5.875], [5.187, 4.408, 6.327], [7.48, 7.823, 7.761], [8.724, 7.711, 11.883], [4.714, 9.126, 6.199], [2.556, 3.998, 7.183], [7.701, 8.621, 12.647], [8.104, 5.31, 13.543], [7.93, 3.371, 11.332], [1.129, 4.51, 18.089], [6.7, 4.818, 6.704], [1.29, 4.928, 7.595], [8.917, 6.223, 12.509], [6.4, 9.288, 9.781], [6.448, 5.7, 23.742], [1.198, 8.454, 21.982], [2.899, 3.29, 18.253], [1.19, 5.727, 21.79], [1.343, 1.927, 17.871], [10.016, 1.852, 19.713], [8.316, 9.849, 18.11], [4.702, 8.456, 21.97], [4.701, 0.481, 21.785], [6.448, 0.45, 23.738], [10.012, 4.544, 20.167], [2.946, 5.702, 23.736], [9.951, 9.574, 22.279], [8.196, 1.737, 23.375], [2.909, 4.505, 20.116], [8.197, 6.986, 23.372], [1.212, 0.698, 19.633], [2.945, 1.873, 19.812], [8.569, 4.637, 18.073], [4.698, 1.739, 23.368], [4.697, 3.205, 21.979], [4.806, 0.969, 19.74], [6.437, 4.848, 19.89], [9.948, 8.139, 23.807], [4.854, 10.2, 18.217], [8.243, 0.704, 19.661], [6.446, 8.142, 23.794], [4.466, 5.938, 19.668], [4.698, 6.991, 23.363], [7.706, 7.246, 18.494], [6.446, 2.892, 23.803], [6.532, 9.835, 20.11], [1.194, 3.202, 21.979], [9.945, 5.697, 23.742], [8.204, 8.451, 21.982], [9.924, 8.535, 18.351], [9.943, 4.321, 22.272], [9.945, 2.89, 23.8], [6.197, 8.782, 16.169], [9.234, 4.763, 14.644], [8.411, 5.794, 19.714], [2.944, 4.322, 22.272], [9.926, 9.834, 20.169], [2.951, 8.141, 23.793], [3.016, 8.637, 18.456], [9.951, 0.449, 23.751], [10.049, 3.107, 18.082], [1.434, 7.33, 18.018], [2.945, 2.891, 23.799], [2.951, 9.574, 22.268], [8.204, 0.476, 21.794], [4.699, 5.726, 21.786], [0.986, 9.835, 18.125], [1.196, 1.738, 23.371], [2.952, 0.45, 23.736], [3.986, 5.076, 17.957], [6.567, 1.946, 19.993], [10.016, 7.068, 19.751], [6.662, 3.374, 18.312], [6.448, 4.323, 22.273], [8.194, 3.198, 21.979], [1.195, 6.988, 23.371], [8.159, 2.083, 18.024], [10.078, 2.524, 13.348], [8.195, 5.726, 21.79], [1.228, 5.887, 19.61], [2.861, 7.083, 20.018], [2.898, 9.842, 20.081], [1.193, 0.479, 21.79], [6.375, 4.398, 16.648], [6.454, 9.574, 22.268], [6.473, 8.848, 18.145], [3.325, 5.398, 11.8], [1.294, 0.103, 15.909], [7.985, 6.137, 16.41], [1.098, 6.877, 15.725], [6.008, 8.132, 13.886], [9.715, 7.747, 16.507], [3.084, 9.343, 16.575], [1.289, 4.021, 14.482], [4.602, 5.246, 15.8], [4.828, 2.471, 18.214], [10.058, 2.708, 16.047], [8.286, 7.472, 10.299], [3.429, 0.981, 12.432], [4.755, 0.133, 15.912], [1.646, 8.708, 14.402], [4.873, 7.595, 18.574]]}, "structure_after_r2SCAN": {"cell_angstrom": [10.5, 10.5, 29.0], "elements": "O O Si O O O O Si O O O Si O O O Si O Si Si O O O O O O O Si O Si Si O O O Si O O Si O Si O Si O O O O Si O O Si O Si O O O O Si O O Si O O Si Si O O Si Si O Si Si O O O O Hf O O O O O O O O O Hf Hf O Hf Hf O O Hf O Hf O O O Hf O Hf Hf O O O O O O Hf Hf O O O Hf Hf O O Hf O Hf O O Hf O O O Hf O O O O Hf Hf O Hf O O O Hf O O O O Hf Hf Pb Ca Ca Pb Ca O O O Pb O O O Ca Pb O O", "tags": "1000100110000110010010110010011010101111100110011111001110000100111100112212111222122212111221121121212122212211121212112222122111122211211121211111111111111111", "positions_angstrom": [[3.706, 3.225, 15.86], [10.329, 9.98, 5.419], [3.38, 1.358, 6.122], [6.757, 5.049, 8.316], [0.892, 9.455, 9.802], [6.169, 8.656, 5.618], [4.841, 9.188, 7.801], [3.197, 8.59, 13.241], [2.636, 1.399, 14.222], [3.032, 5.545, 5.193], [8.821, 7.913, 5.494], [7.364, 7.682, 6.162], [7.902, 3.769, 6.347], [8.802, 9.744, 9.07], [4.518, 0.749, 9.916], [0.332, 0.782, 6.237], [10.494, 8.426, 7.527], [4.744, 1.982, 8.73], [10.331, 9.633, 8.616], [9.469, 2.91, 8.343], [9.155, 4.164, 10.577], [4.723, 3.605, 8.943], [3.96, 3.339, 13.119], [6.053, 1.108, 8.18], [10.488, 4.592, 6.638], [1.016, 7.548, 5.228], [10.272, 3.495, 9.631], [3.54, 8.05, 5.856], [9.413, 3.357, 6.782], [3.012, 2.962, 14.403], [8.612, 1.761, 11.478], [0.295, 0.471, 7.84], [0.495, 2.375, 10.585], [10.304, 8.426, 5.897], [3.878, 7.126, 13.057], [1.853, 0.997, 5.801], [0.914, 9.346, 11.411], [10.507, 8.102, 11.813], [10.651, 3.42, 14.524], [7.36, 6.069, 14.314], [10.201, 1.677, 11.86], [9.912, 2.078, 5.915], [6.963, 6.157, 5.858], [5.358, 5.573, 10.636], [0.873, 4.586, 9.125], [3.625, 4.202, 5.96], [1.872, 6.428, 7.359], [2.488, 9.236, 11.838], [7.762, 8.497, 9.214], [4.465, 9.612, 13.443], [5.932, 4.509, 9.62], [0.318, 0.216, 12.052], [3.558, 1.579, 7.729], [3.666, 2.724, 5.27], [6.714, 3.277, 10.382], [5.475, 10.222, 8.911], [7.7, 3.919, 12.758], [4.324, 0.111, 5.655], [2.386, 6.914, 5.875], [5.187, 4.408, 6.327], [7.48, 7.823, 7.761], [8.932, 7.63, 11.793], [4.714, 9.126, 6.199], [2.556, 3.998, 7.183], [7.948, 8.56, 12.58], [8.391, 5.217, 13.455], [8.013, 3.272, 11.319], [1.709, 4.413, 17.922], [6.7, 4.818, 6.704], [1.29, 4.928, 7.595], [9.103, 6.115, 12.342], [6.428, 9.27, 9.773], [7.043, 5.583, 23.562], [1.793, 8.337, 21.802], [3.46, 3.179, 18.072], [1.785, 5.609, 21.61], [1.886, 1.819, 17.707], [10.593, 1.736, 19.571], [8.895, 9.749, 17.934], [5.297, 8.339, 21.79], [5.296, 0.364, 21.605], [7.044, 0.333, 23.558], [10.593, 4.421, 19.971], [3.541, 5.584, 23.556], [10.546, 9.457, 22.099], [8.792, 1.62, 23.195], [3.503, 4.402, 19.934], [8.792, 6.869, 23.192], [1.788, 0.586, 19.464], [3.509, 1.773, 19.635], [9.121, 4.55, 17.902], [5.293, 1.622, 23.189], [5.292, 3.088, 21.8], [5.366, 0.865, 19.566], [7.016, 4.738, 19.716], [10.543, 8.022, 23.627], [5.412, 10.103, 18.03], [8.817, 0.602, 19.491], [7.041, 8.024, 23.614], [5.058, 5.82, 19.488], [5.293, 6.874, 23.184], [8.268, 7.158, 18.356], [7.041, 2.774, 23.623], [7.108, 9.724, 19.923], [1.789, 3.085, 21.799], [10.54, 5.58, 23.562], [8.799, 8.334, 21.802], [10.496, 8.426, 18.204], [10.538, 4.204, 22.092], [10.54, 2.772, 23.62], [6.71, 8.701, 16.002], [9.605, 4.702, 14.47], [8.99, 5.692, 19.544], [3.54, 4.205, 22.092], [10.506, 9.716, 19.991], [3.546, 8.024, 23.613], [3.609, 8.513, 18.291], [10.546, 0.332, 23.571], [10.614, 3.03, 17.971], [2.019, 7.212, 17.86], [3.541, 2.773, 23.619], [3.546, 9.456, 22.088], [8.799, 0.358, 21.614], [5.294, 5.609, 21.606], [1.576, 9.711, 17.968], [1.791, 1.62, 23.191], [3.548, 0.332, 23.556], [4.565, 4.966, 17.773], [7.13, 1.839, 19.822], [10.6, 6.947, 19.582], [7.227, 3.266, 18.145], [7.043, 4.205, 22.094], [8.79, 3.081, 21.799], [1.79, 6.871, 23.191], [8.736, 1.987, 17.886], [10.345, 2.48, 13.238], [8.79, 5.608, 21.61], [1.822, 5.782, 19.441], [3.461, 6.978, 19.841], [3.502, 9.743, 19.901], [1.789, 0.362, 21.61], [6.93, 4.249, 16.46], [7.05, 9.457, 22.088], [7.044, 8.758, 17.971], [3.448, 5.295, 11.787], [1.813, -0.022, 15.789], [8.514, 6.068, 16.277], [1.648, 6.771, 15.592], [6.264, 8.003, 13.781], [10.266, 7.609, 16.385], [3.645, 9.169, 16.382], [1.678, 3.957, 14.293], [5.151, 5.084, 15.603], [5.391, 2.353, 18.025], [10.529, 2.7, 15.929], [8.411, 7.444, 10.224], [3.795, 0.947, 12.314], [5.282, 0.01, 15.745], [1.98, 8.672, 14.299], [5.475, 7.486, 18.418]]}, "run_times": ["melt and quench of 2 cells with the learned potential PET-MAD, 64 runs (160 atoms): 2,418 to 5,605 s each on 4 vCPUs (AMD EPYC, Intel Xeon).", "r²SCAN relaxation, 128 runs (160 atoms): 101 to 1,026 s each on 16 vCPUs (AMD EPYC, Intel Xeon).", "HSE06 single point, 4 runs (160 atoms): 413 to 654 s each on 16 vCPUs (AMD EPYC)."]}